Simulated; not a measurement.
{"formula": "MgSc2S4", "space_group": "Fd-3m", "property": "elastic stiffness", "method": {"name": "r²SCAN, from the stresses under strains of about 1% with the atoms relaxed, at 0 K", "program": "dft", "known_error": "In our tests of r²SCAN on semiconductors and insulators without moments, the bulk modulus was typically 6% from the measured one (167 crystals), and the shear modulus 4%, mostly too high (57)."}, "notes": ["The constants are the independent ones, in Voigt's notation.", "The first three moduli are a polycrystal's, as Hill's means of Reuss's and Voigt's bounds, and they give the sound speeds and the Debye temperature. The hydrostatic bulk modulus is a single crystal's, in the limit of zero pressure. The minimum conductivity is Cahill's estimate of what vibrations alone would carry in the same solid fully disordered, at high temperature, and isn't the crystal's.", "An elastically stable crystal can still have unstable vibrations.", "The remaining notes are on the crystal's structure and ground state.", "The gap in r²SCAN is typically 20 to 30% too narrow, by our tests."], "structure": {"origin_choice": 2, "cell": {"a": 10.663}, "sites": [["Mg", "8a", 0.125, 0.125, 0.125], ["Sc", "16d", 0.5, 0.5, 0.5], ["S", "32e", 0.2577, 0.2577, 0.2577]], "relaxed_in": "r²SCAN", "starting_structure": "a measured one from the Crystallography Open Database"}, "values": {"bulk_modulus_GPa": 75.6, "shear_modulus_GPa": 29.3, "young_modulus_GPa": 77.7, "poisson_ratio": 0.33, "elastically_stable": true, "elastic_constants_GPa": {"C11": 100, "C12": 63.2, "C44": 39.6}, "density_g_per_cm3": 2.66, "hydrostatic_bulk_modulus_GPa": 75.6, "bulk_modulus_bounds_GPa": [75.6, 75.6], "shear_modulus_bounds_GPa": [27.3, 31.2], "universal_anisotropy_index": 0.71, "bulk_over_shear_modulus": 2.58, "young_moduli_along_x_y_z_GPa": [51.6, 51.6, 51.6], "linear_compressibilities_along_x_y_z_per_TPa": [4.41, 4.41, 4.41], "longitudinal_sound_speed_km_per_s": 6.57, "transverse_sound_speed_km_per_s": 3.32, "mean_sound_speed_km_per_s": 3.72, "debye_temperature_K": 397, "minimum_lattice_thermal_conductivity_W_per_m_K": 0.95}, "ground_state": {"method": "r²SCAN", "program": "dft", "energy_above_hull_meV_per_atom": 0, "magnetic_order": "none"}, "run_times": {"this_property": ["r²SCAN relaxation in a fixed cell for the elastic constants, 2 runs (14 atoms, 4×4×4 k-mesh, 4 steps): 13 to 16 s each on 16 vCPUs.", "r²SCAN relaxation in a fixed cell for the elastic constants (14 atoms, 4×4×4 k-mesh, 1 step): 5 s on 4 vCPUs (AMD EPYC).", "Together these used 8.1 vCPU-minutes."]}}